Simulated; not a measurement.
{"formula": "Fe2UI8", "space_group": "C2/m", "property": "altermagnetism and spin splitting", "method": {"name": "r²SCAN+U+rVV10 (U = 2.5 eV on Fe)", "program": "dft", "known_error": "Its classing of a given order agreed with a second analysis for all 137 antiferromagnets in our tests, so it is as sure as the calculated order and structure."}, "notes": ["The values leave out spin–orbit coupling.", "The remaining notes are on the crystal's structure and ground state.", "A partly filled 5f shell has several states in r²SCAN, and a calculation can end in one that is up to 0.1 eV per atom above the lowest, with another gap and another ranking of the magnetic orders.", "The moments on uranium are the spins alone, without the orbital moment, which opposes the spin and is usually as large or larger. The real moments on uranium, and their order, may be quite different, or they may vanish.", "r²SCAN puts the filled 5f levels of uranium too high and the empty ones too low, so the real gap may be much wider than r²SCAN's, as it was by 1.5 to 2 eV in our tests of three dioxides.", "r²SCAN+U+rVV10 can choose the wrong magnetic order, or give one to a crystal that really has none."], "caution": "The crystal's structure or ground state is in some doubt; see the notes after the results.", "values": {"is_altermagnet": false, "largest_spin_moment_within_a_sphere_μB": 3.55}, "structure": {"cell": {"a": 14.768, "b": 8.637, "c": 6.941, "beta": 89.97}, "sites": [["Fe", "4i", 0.1761, 0, 0.6258], ["U", "2a", 0, 0, 0], ["I", "4i", 0.1746, 0, 0.2401], ["I", "4i", 0.3391, 0, 0.7405], ["I", "8j", 0.0809, 0.247, 0.7488]], "relaxed_in": "r²SCAN+U+rVV10 (U = 2.5 eV on Fe)", "starting_structure": "a calculated one from the Alexandria database"}, "ground_state": {"method": "r²SCAN+U+rVV10", "program": "dft", "energy_above_hull_meV_per_atom": 60, "magnetic_order": "antiferromagnetic"}, "notes_on_the_results": {"notes": ["In the calculated order, spins are opposed in all of the Fe–U pairs at 3.67 Å and in all at 5.06 Å. The real crystal's pattern can be another.", "It isn't an altermagnet, since a translation takes one spin's atoms to the other's, which makes the two spins' bands the same at every k-point. None of the orders that were searched is one.", "The remaining notes are on the crystal's structure and ground state.", "The crystal's relaxation moved far from the starting structure.", "The ground state's band edges weren't searched for again with spin–orbit coupling, so its gap with that may be too wide."]}}